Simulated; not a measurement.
{"formula": "Hf0.733Zr0.267N", "space_group": "Fm-3m", "property": "random alloy", "of": {"alloy": "Hf1-xZrxN", "x": 0.267}, "method": {"name": "r²SCAN on a special quasirandom cell of 60 atoms, at 0 K and without the entropy of mixing", "program": "The DFT code, and icet 4.0 for the arrangement", "known_error": "We have no test on such alloys, and in our tests on six alloys of two metals, the mixing energy missed the measured or fitted one by 17 meV per atom on average, and by 48 in Cu–Au."}, "notes": ["Neither end member was found to have moments, and the cell was calculated without spin.", "The distances are means over each shared site's 6 nearest atoms.", "The formation energy is relative to hcp Hf, ω-Zr (lower in r²SCAN than its usual form) and N₂ molecules.", "Our list of phases has no other structure of this formula, so none was compared."], "structure": {"cell": {"a": 4.543}, "sites": [[{"Hf": 0.733, "Zr": 0.267}, "4a", 0, 0, 0], ["N", "4b", 0.5, 0.5, 0.5]], "relaxed_in": "r²SCAN", "starting_structure": "one between the relaxed HfN and ZrN, both begun in the structure of HfN, which is a measured one from the Crystallography Open Database"}, "values": {"mixing_energy_meV_per_atom": -4.6, "interaction_parameter_eV_per_shared_site": -0.047, "formation_energy_eV_per_atom": -1.899, "density_g_per_cm3": 11.99, "volume_Å3_per_atom": 11.72, "volume_above_vegards_law_percent": 0.1, "mean_nearest_neighbour_distances_Å": {"Hf–N": 2.26, "Zr–N": 2.3}}, "ground_state": {"method": "r²SCAN", "program": "dft", "energy_above_hull_meV_per_atom": 46}, "notes_on_the_results": {"notes": ["Among measured and predicted phases the hull is of HfZrN2 (P6_3/mmc) and HfN (P6_3/mmc), and lies 51 meV per atom below the end members in this structure, from which the mixing energy is taken.", "The mixing energy takes the end members on the cell's own k-points, and would be −4.7 meV per atom with them on their usual meshes. In our tests on small cells of metals, the k-points left errors of up to 4 meV per atom in the mixing energy.", "The structure is the supercell's average, in HfN's symmetry, and the atoms lie up to 0.07 Å from its sites. A learned potential took the relaxation's first steps, and DFT finished it.", "The HfN on the hull lies 39 meV per atom below a measured form, which is in space group Fm-3m (COD 1539063)."]}, "run_times": {"this_property": ["r²SCAN single point, 10 runs (2 atoms): from 1 s (13×13×13 k-mesh, light settings) to 12 s (4,500 k-points) on 4 vCPUs, summing to 47 s.", "r²SCAN single point (60 atoms, 150 k-points): 6.9 min on 16 vCPUs (AMD EPYC).", "r²SCAN relaxation, 4 runs (2 atoms): from 4 s (15×15×15 k-mesh, 4 steps) to 23 s (21×21×21 k-mesh, 2 steps) on 4 vCPUs, summing to 43 s.", "r²SCAN relaxation (60 atoms, 4×4×4 k-mesh, 4 steps): 17 min on 16 vCPUs (AMD EPYC).", "r²SCAN single point with band energies, 2 runs (2 atoms, 12×12×12 k-mesh): 4 s (bands at 256 k-points) and 5 s (bands at 298 k-points) on 4 vCPUs (Intel Xeon).", "r²SCAN single point with density of states (2 atoms, 18×18×18 k-mesh): 4 s on 4 vCPUs (Intel Xeon).", "r²SCAN+SOC single point with density of states (2 atoms, 18×18×18 k-mesh): 47 s on 4 vCPUs (Intel Xeon).", "The learned potential PET-MAD, first guess at the structure, which DFT may not use (2 atoms): 13 s on 4 vCPUs (Intel Xeon).", "The learned potential PET-MAD, relaxations of the shaken end members, with the choice of their supercell (60 atoms): 28 s on 4 vCPUs (Intel Xeon).", "icet and the learned potential PET-MAD, search for a special quasirandom structure, and its relaxation to start DFT from (60 atoms): 27 s on 4 vCPUs (Intel Xeon).", "Together these used 6.7 vCPU-hours.", "Of these, the runs added for a random alloy's supercell used 6.7 vCPU-hours.", "Its runs, timed or not, include those on its pure end members."]}}